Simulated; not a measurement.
{"formula": "CaPd2P2", "space_group": "P4/nmm", "property": "optical response and colour of a metal", "method": {"name": "r²SCAN", "program": "dft", "known_error": "In our tests on 21 metals, its reflectance near 633 nm missed the measured one by 4 percentage points in the median, but by 19 to 28 in copper, TiN and AuAl₂, and in an earlier test by 38 in VN."}, "notes": ["The spectrum is that of independent particles, without local fields or spin–orbit coupling. The free electrons' damping isn't calculated, but taken as 0.1 eV. The transitions between bands are smeared by 0.1 eV, and their lifetimes, which would smooth peaks and dips, are left out.", "A reflectance is a flat surface's at normal incidence, and the colour is that of its mirror reflection in daylight. They and ε are means over polarisations. The film is free-standing and has that mean ε, and the sunlight is AM1.5G. The sphere is far smaller than the wavelength, and a value for a range is a mean over photon energy. The dip is the lowest clear local minimum from 390 to 750 nm, and its place is only rough.", "The lowest plasmon is taken as the first energy at which ε₁ rises through zero with an ε₂ under 2, or under 5 if that zero is sharp. The strongest peak of energy loss can lie far higher. Over 8 eV ε₁ often grazes zero, so the plasmon can be many eV wide, and another zero could have counted. Its energy hasn't been tested against measurement."], "caution": "The crystal's structure or ground state is in some doubt; see the notes after the results.", "structure": {"origin_choice": 2, "cell": {"a": 4.213, "c": 9.711}, "sites": [["Ca", "2c", 0.25, 0.25, 0.254], ["Pd", "2a", 0.75, 0.25, 0], ["Pd", "2c", 0.25, 0.25, 0.6224], ["P", "2b", 0.75, 0.25, 0.5], ["P", "2c", 0.25, 0.25, 0.8646]], "relaxed_in": "r²SCAN", "starting_structure": "a guess, made by putting other elements into a structure that a learned potential had relaxed, and scaling its cell"}, "values": {"unscreened_plasma_energy_of_free_electrons_eV": 4.14, "least_unscreened_plasma_energy_over_polarisations_eV": 3.09, "polarisation_of_plasmon_and_onset": "across c", "lowest_plasmon_eV": 17.25, "interband_onset_eV": null, "reflectance_percent": {"450 nm": 32, "550 nm": 56, "633 nm": 66, "650 nm": 68}, "permittivity_at_633_nm": {"ε1": -9.0, "ε2": 10}, "dip_in_reflectance": {"wavelength_nm": 400, "reflectance_percent": 26}, "interband_ε2": {"0.5 eV": 58, "0.75 eV": 43, "1 eV": 37, "1.25 eV": 30, "1.5 eV": 23, "2 eV": 9.6, "3 eV": 5.1, "5 eV": 6.1}, "plasmonic_quality_−ε1/ε2_at_633_nm": 0.87, "colour_CIELAB": {"L*": 80, "a*": -2, "b*": 25, "C*": 25}, "sunlight_absorbed_by_an_opaque_piece_percent": 39, "daylight_through_a_10_nm_film_percent": 45, "width_of_hyperbolic_range_eV": 0.0, "absorption_of_a_small_sphere_in_water_um2_per_um3": {"400 to 700 nm": 32, "700 to 1350 nm": 4.9}, "mean_interband_ε2_from_800_to_2500_nm": 37}, "ground_state": {"method": "r²SCAN", "program": "dft", "energy_above_hull_meV_per_atom": 94, "magnetic_order": "none"}, "notes_on_the_results": {"notes": ["The free electrons' plasma energy is 4.14 eV (4.6 across c and 3.1 along c). The plasmon is given for light polarised across c, where the crystal conducts best. That polarisation's ε₁ first rises through zero at 2.69 eV, but with an ε₂ of 4.4 that is too damped to count as a plasmon. With such a loss a zero counts only if its width is under a fifth of its energy, and this one's width is 0.59 eV. The lowest zero that is sharp, or has little loss, is the plasmon at 17.25 eV. By axis, the lowest plasmons are: none under 8 eV (a zero at 2.69 eV is too damped) across c and 2.98 eV (a zero at 0.71 eV is too damped) along c.", "Up to 8 eV, the mean ε₂ of the transitions between bands has a local peak of 8.0 at 3.6 eV. For light polarised across c, the ε₂ of the transitions between bands is already over 1 at 0.3 eV, the lowest energy that is looked at, so no onset is given. A clear window, in which it stays under 1 just above the plasmon, is looked for only where the plasmon lies under 5 eV.", "Between 0.5 and 5 eV, a small sphere of it in water absorbs with its most prominent peak at 2.57 eV, where its cross-section for each volume is 50 μm² per μm³ and ε is −1.7 + 4.8i for the polarisation that absorbs most. The sphere's plasmon needs ε₁ near −3.5 and a small ε₂.", "From 6.90 eV to 7.27 eV, ε₁ is negative for one polarisation and positive for another, and that is the widest of several such stretches. But to count as hyperbolic it has to be larger in size than ε₂ in both, and no such range is 0.05 eV wide. Within that stretch it comes nearest at 7.12 eV, where ε is −0.24 + 5.6i across c and 1.1 + 5.5i along c.", "The remaining notes are on the crystal's structure and ground state.", "The crystal lies 94 meV per atom above another structure of this formula, one from the Materials Project in space group I4/mmm."]}, "run_times": {"this_property": ["r²SCAN single point with independent-particle optics (10 atoms, 384 k-points, 192-point k-mesh for the optics, 140 bands, k·p interpolation between the k-points): 1.7 min on 4 vCPUs (Intel Xeon)."]}}